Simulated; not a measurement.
{"fragment": "H2", "formula": "H2", "covered_by": "C2H5*, 4 in the cell, or 3.9 a nm²", "face": "Ru(0001)", "about": "Part of a network of reactions for the thermal atomic layer deposition of Ru on itself. The slab was cut from the crystal at rev-vdW-DF2's lattice (a = 2.711, c = 4.276 Å), and is 6.4 Å thick, with its lowest 50% of atoms held. In rev-vdW-DF2's tests of this slab with Cl, CO and an adatom, a finer k-mesh than the energies' moved an energy of adsorption by up to 0.01 eV (0.5%), a wider cell (where the site was the same) by 0.01 eV (0.6%), and more held layers by 0.07 eV (3.3%), where the percentages are of those energies' mean size.", "method": "Plane-wave PAW DFT in our DFT code. rev-vdW-DF2 made the structures and vibrations, from starts that learned potentials proposed, and r²SCAN+rVV10, optB88-vdW and RPBE are single points on those structures. optB88-vdW is close kin to rev-vdW-DF2, so their agreement shows little. RPBE has no dispersion, so it binds large fragments too weakly, to the slab and to each other. A star marks what is adsorbed. Energies are electronic, with no zero-point energy unless they say so. PET-MAD ran with D3 dispersion. The slab is Ru64, with its lowest 32 atoms held, in a cell of 1.02 nm² by 22.5 Å, with a dipole correction. Its k-mesh is 2×2 shifted for structures and 3×3 shifted for energies, which are extrapolated from a Gaussian smearing of 0.2 eV. Each energy had a search for lower electronic states. rev-vdW-DF2's also tested for a magnet, and the other methods have spin only where it found one. In a bond or a structure the slab's atoms are marked (s) and the layer's (l), and z is from the slab's highest atom under the layer alone. Atoms count as bonded within 1.22 times the sum of their covalent radii plus 0.1 Å, and hollows of different stacking aren't told apart. Wavenumbers are with the slab held still, so by the reduced mass the stretch of a bond to one of its atoms is too low, by up to about half where that atom is much the lighter. The layer is held still too, so the stretch of a heavy atom's bond to one of its light atoms can be several times too low. The layer's copies are spectators, and whatever the equation names is added to them. Every structure has that same count, which stay whole on the slab but are arranged anew, and its energy is taken against the layer alone, as its own search arranged it, which needn't be the lowest way. What is added can squeeze the spectators into the rest of a small cell, which can cost more than on a wide face at this coverage. Only a metal atom that is added, bare or in a complex, may bond to spectators, and not if one of its ligands is their like. Any other bond to one counts as another species, and so as another step. Whether such a layer would form, or last at a process's temperature, isn't tested here.", "the_layer_alone_in_rev-vdW-DF2": {"copies_by_their_bonds": {"C to 3 Ru; H to 1 Ru (×2)": 3, "C to 2 Ru; H to 1 Ru": 1}}, "known_errors": ["Against 9 binding energies of H, O and small molecules on Ru, Rh and Ir, derived from measurements, the mean absolute error was 0.33 eV (29% of the mean size) in rev-vdW-DF2, 0.49 (43%) in r²SCAN+rVV10, 0.33 (29%) in optB88-vdW and 0.29 (25%) in RPBE. In rev-vdW-DF2, all of them were too strong. RPBE's error is mostly that of NH₃ and two alkanes, which it binds too weakly or not at all. In rev-vdW-DF2, 7 differences between them of over 0.2 eV (0.61 on average) were 25% off, and 100% had the right sign. So rev-vdW-DF2 missed our pass mark (0.2 eV and 25%, with differences under 50% off and 85% right in sign). Trends between faces are barely tested. No measured case had a halogen, a precursor or a large ligand, or was on Mo or a compound.", "That check is of clean faces. Among spectators only two values were checked, water's binding among O on Ru and CO's barrier to burning among O on Rh (with 0.44 of a layer, against the measured 0.5), and the mean absolute error was 0.18 eV (20% of the mean size) in rev-vdW-DF2, 0.33 (37%) in r²SCAN+rVV10, 0.18 (21%) in optB88-vdW and 0.27 (30%) in RPBE. These are too few for a pass.", "A lower arrangement may exist. A fragment that is no step's reactant has seldom had such a start.", "Of 161 random states and tops on covered faces, a search twice as long from another seed found one lower by over 0.1 eV for 29 (18%), by 1.12 eV at most, and only a higher one for 25. It found one for 1 of the 2 that had none.", "In 14 random cases with no spin in the narrower cells, VASP's r²SCAN+rVV10 gave the saddles' heights over their two ends within 0.008 eV of this program's on average (1.0% of their mean size), and 0.04 eV at worst."], "search": "The learned potential PET-MAD relaxed 56 starts, and then 32 changes to the lowest. The starts brought the free molecule down onto the layer or into a hole in it, or took its poses from the clean face, so a lower form may lie behind a barrier. Another learned potential relaxed the lowest again. DFT relaxed 6 of the proposed structures.", "reaction": "H2(g) → H2*", "its_energy_eV": {"covered": {"rev-vdW-DF2": -0.46, "r²SCAN+rVV10": -0.62, "optB88-vdW": -0.4, "RPBE": -0.21, "range": "0.41 eV, 97% of their mean size (0.22 eV without RPBE)", "signs": "agree"}, "clean": {"rev-vdW-DF2": -0.52, "r²SCAN+rVV10": -0.69, "optB88-vdW": -0.44, "RPBE": -0.28}}, "rise_from_the_clean_face_eV": {"rev-vdW-DF2": 0.06, "r²SCAN+rVV10": 0.06, "optB88-vdW": 0.04, "RPBE": 0.08, "range": "0.04 eV, of values near zero (0.02 eV without RPBE)", "signs": "agree"}, "in_rev-vdW-DF2": {"bonded": "H to 1 Ru (×2)", "bonded_on_the_clean_face": "H to 1 Ru (×2)", "bonds_to_the_slab_Å": {"H1–Ru(s)": [1.73], "H2–Ru(s)": [1.73]}, "own_bonds_Å": {"H1–H2": 0.94}, "bader_charge_e": -0.09, "bader_charges_e": {"H1": -0.04, "H2": -0.05}, "work_function_eV": {"the_layer_alone": 3.75, "with_it": 3.68}, "wavenumbers_cm-1": "228 314 372 795 1730 2162", "to_the_nearest_spectators_Å": ["H2–H(l) 2.29", "H2–H(l) 2.82", "H1–H(l) 2.85"], "structure_Å": "H1 0.00 0.00 1.65; H2 -0.94 0.04 1.70; Ru(s) -0.57 -0.05 0.01; H(l) -1.69 -1.68 3.02; H(l) -3.72 -0.35 1.85; H(l) 0.83 2.72 1.86"}, "doubts": ["Some of these results are doubtful; see the notes after them."], "notes_on_the_results": {"doubts": ["In rev-vdW-DF2 1 of 6 starts of H2* didn't stay as they were. The lowest of those became 2 H*, 0.45 eV below the given state, which may be short-lived.", "On PET-MAD 9 of 40 starts of H2* on the clean face broke up, so it may split as it lands. Its state is only the lowest that stayed whole."]}, "run_times": ["a search for a fragment's layers with the learned potential PET-MAD (141 atoms): 2,943 s on 16 vCPUs (AMD EPYC).", "anneals by molecular dynamics, and relaxations with a learned potential, and not DFT (92 atoms): 101 s on one shared H100.", "relaxations with a learned potential, and not DFT, 2 runs (92 to 94 atoms): 2 s each on one shared H100.", "rev-vdW-DF2 relaxation of a slab in our DFT code, 10 runs (92 to 94 atoms): 70 to 892 s each on 16 vCPUs (AMD EPYC, Intel Xeon).", "rev-vdW-DF2 single point on a slab in our DFT code, with a search for lower electronic states, 6 runs (92 to 94 atoms): 20 to 377 s each on 16 vCPUs (AMD EPYC).", "a search for a fragment's poses with the learned potential PET-MAD (66 atoms): 158 s on 16 vCPUs (AMD EPYC).", "a search for a fragment's poses among spectators with the learned potential PET-MAD (94 atoms): 492 s on 16 vCPUs (Intel Xeon).", "r²SCAN+rVV10 single point on a slab in our DFT code, with a search for lower electronic states, 4 runs (92 to 94 atoms): 108 to 363 s each on 16 vCPUs (AMD EPYC, Intel Xeon).", "optB88-vdW single point on a slab in our DFT code, with a search for lower electronic states, 4 runs (92 to 94 atoms): 50 to 171 s each on 16 vCPUs (AMD EPYC, Intel Xeon).", "RPBE single point on a slab in our DFT code, with a search for lower electronic states, 4 runs (92 to 94 atoms): 35 to 136 s each on 16 vCPUs (AMD EPYC, Intel Xeon).", "rev-vdW-DF2 force constants of an adsorbate by finite differences in our DFT code (94 atoms): 116 s on 16 vCPUs (AMD EPYC).", "rev-vdW-DF2 relaxation with a molecule's height held in our DFT code, with the learned potential PET-MAD choosing the steps, 2 runs (94 atoms): 146 to 260 s each on 16 vCPUs (AMD EPYC, Intel Xeon)."]}